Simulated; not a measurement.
{"formula": "C13H8CuF3N2Se", "space_group": "C2/m", "property": "spin–orbit splittings at the band edges", "method": {"name": "r²SCAN with spin–orbit coupling", "program": "dft", "known_error": "In our tests on 11 semiconductors with no atom heavier than tellurium, r²SCAN's split-off energies were typically 5% under the measured ones (in Carrier and Wei, arXiv:cond-mat/0403409), while its gaps are usually too narrow, and its spin splittings have had only one test against measurement (Sakano et al., arXiv:1205.3005)."}, "notes": ["The bands, and so the gap, were made self-consistent with spin–orbit coupling, with no atom moved.", "The crystal has an inversion, which with time reversal keeps every level twofold, so no band's spins are split.", "Coordinates of k are in the reciprocal axes of the conventional cell.", "The remaining notes are on the crystal's structure and ground state.", "r²SCAN+rVV10 puts Cu's and Ag's filled d levels too high, so such a compound's gap is typically 0.6 to 1.1 eV too narrow, and can close."], "structure": {"cell": {"a": 9.819, "b": 17.876, "c": 7.83, "beta": 114.78}, "sites": [["N", "8j", 0.0547, 0.1554, 0.8694], ["H", "8j", 0.056, 0.4117, 0.8846], ["H", "8j", 0.1342, 0.0996, 0.7005], ["H", "8j", 0.1577, 0.3399, 0.6886], ["H", "8j", 0.2066, 0.2138, 0.5815], ["Cu", "4g", 0, 0.0708, 0], ["C", "4i", 0.2407, 0, 0.4316], ["C", "8j", 0.0304, 0.3598, 0.9363], ["C", "8j", 0.0304, 0.2228, 0.9314], ["C", "8j", 0.0631, 0.2913, 0.867], ["C", "8j", 0.1163, 0.1542, 0.7473], ["C", "8j", 0.1289, 0.2882, 0.7383], ["C", "8j", 0.1562, 0.2192, 0.6802], ["Se", "4i", 0.2229, 0, 0.1742], ["F", "4i", 0.1079, 0, 0.4445], ["F", "8j", 0.1833, 0.4395, 0.4691]], "relaxed_in": "r²SCAN+rVV10", "starting_structure": "a measured one from the Crystallography Open Database"}, "values": {"r²SCAN_gap_without_the_coupling_eV": 0.88, "r²SCAN_gap_with_the_coupling_eV": 0.87, "valence_top_at": "near k = (0.04, 0.96, −0.5)", "conduction_bottom_at": "Γ", "valence_spin_splitting_meV": 0, "valence_spin_splitting_coefficient_α_eV_Å": 0, "conduction_spin_splitting_meV": 0, "conduction_spin_splitting_coefficient_α_eV_Å": 0}, "ground_state": {"method": "r²SCAN+rVV10", "program": "dft", "energy_above_hull_meV_per_atom": 297, "magnetic_order": "none"}, "notes_on_the_results": {"notes": ["Without the coupling, neither edge is a threefold level that lies clear of the other bands, so no split-off energy is given.", "The remaining notes are on the crystal's structure and ground state.", "Its volume ends 5% smaller than in the measured structure from which it began. The calculation leaves out thermal and zero-point expansion."]}, "run_times": {"this_property": ["r²SCAN single point, 2 runs (56 atoms): 11 s (20 k-points) and 25 s (60 k-points) on 16 vCPUs (Intel Xeon).", "r²SCAN single point with band energies, 2 runs (56 atoms, 48 k-points): 35 s (bands at 25 k-points) and 51 s (bands at 80 k-points) on 16 vCPUs (Intel Xeon).", "r²SCAN+SOC single point with band energies (56 atoms, 24 k-points, with a search for the band edges over many further k-points): 62 s on 16 vCPUs (Intel Xeon).", "Together these used 49 vCPU-minutes."]}}